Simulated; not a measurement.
{"material": "amorphous SiO₂/largely crystalline HfO₂ with an oxide layer of 75% Ga and 25% Pr", "family": "dipole layers between amorphous silica and largely crystalline hafnia", "design": {"dopant": "Ga", "codopant": "Pr", "share": 25}, "added_cations_1e14_per_cm2": {"Ga": 5.44, "Pr": 1.81}, "method": "Learned potentials made this structure. NEP89 quenched the two films, and PET-MAD relaxed them, and then, with every mass set to 25 u, melted the middle of the stack at 5000 K, held it at 3200 K for 4.5 ps, cooled it to 1400 K in 9 ps and then to 100 K, and relaxed it. r²SCAN in our DFT code at 500 eV (PAW, Γ point, dipole correction) then relaxed it for up to 12 steps, towards 0.12 eV/Å. Atoms tagged 0 stayed where the potentials put them, and those tagged 2 moved as one body. The undoped stacks' and crystalline oxides' values were calculated beforehand in our DFT code, with the same PAW files. A threshold shift is the vacuum step of a blank, which is the same stack with a layer of HfO₂, less this stack's. The learned potential is poor for open 4f shells, so it melted La in place of Pr, and only the DFT relaxation tells the two apart. There Pr is trivalent, with its 4f electrons held in the core, so their levels are left out of the gap.", "check_against_measurements": "This method missed its check: for six elements, differences between mean shifts were 0.32 V off, where 0.25 was allowed and predicting no change gives 0.44. That supports a large change's direction, and not its size. The other quantities are unchecked. No measured shift was compared for Ga. No measured shift was compared for Pr.", "limits": "There is no silicon channel, gate metal or fixed charge, and the layer was put at the interface by hand. The potentials have no explicit long-range electrostatics. PET-MAD's energies favour large dipoles more than r²SCAN's do, so it probably exaggerates differences between layers. The slab's free faces can set its gap. The melt's height is fixed by an assumed volume for each oxide, which the added thickness mostly repeats.", "note": "This is one small glass. Its step scatters from glass to glass by 0.6 to 1.2 V, depending on the layer, so only the mean of many is a prediction. A state's shares are as our DFT code divides it among the atoms, and another division would give other shares.", "caution": "Some of these results are doubtful; see the notes after them.", "zero_of_the_shifts": "The blank only adds HfO₂ to HfO₂, which should shift nothing, yet its vacuum step lies 0.26 ± 0.05 V from that of the stack with no layer, for an unknown cause. So the zero of these shifts is unsure by about that much, and those from the blank were mostly more negative than the measured ones. This layer's mean shift is negative from the blank and positive from the stack with no layer, so the calculation doesn't show which way it moves a threshold.", "threshold_shift_of_all_cells_V": {"mean": -0.034, "standard_error": 0.068, "cells": 127, "mean_from_the_stack_with_no_layer": 0.227}, "r2SCAN": {"vacuum_step_hafnia_less_silica_eV": -1.068, "slab_gap_eV": 3.881, "highest_filled_state_shares": {"O": 0.95, "Si": 0.03, "Hf": 0.0, "Ga": 0.02, "Pr": 0.0}, "lowest_empty_state_shares": {"O": 0.54, "Si": 0.02, "Hf": 0.13, "Ga": 0.28, "Pr": 0.02}, "threshold_shift_V": -0.607, "largest_force_left_eV_per_angstrom": 0.078, "dopants": {"Ga": {"effective_coordination_number": 3.91, "oxygen_bond_angstrom": 1.861, "share_of_its_oxygens_on_Si": 0.52, "share_of_its_oxygens_on_Hf": 0.52}, "Pr": {"effective_coordination_number": 5.87, "oxygen_bond_angstrom": 2.465, "share_of_its_oxygens_on_Si": 0.69, "share_of_its_oxygens_on_Hf": 0.46}}, "Si_O_Si_bridges": 39, "oxygens_on_one_Si": 18, "O_O_bonds": 0}, "structure_from_the_learned_potentials": {"cell_angstrom": [10.5, 10.5, 29.0], "elements": "O O O Si O O O Si Si Si O O O O Si O O O O O O O O O O Si Si O O O Si Si O Si O O Si O O O Si Si Si O Si O O Si O O O O O O O O Si O Si O O Si Si O Si O Si Si O Si O O O Hf O O Hf O O Hf O O O Hf O O Hf Hf Hf O O Hf Hf O O O Hf Hf O O O O O O O Hf O Hf Hf Hf O O O O O O O Hf O O Hf O O Hf O Hf O O O Hf Hf O Hf O O O O O O O O Hf Hf O Ga Pr O O O O O Ga O Ga O O O O Ga Ga Ga O Pr O", "tags": "10011101101011011000001010011010111000100000101001110010001011000011011122122111111212222111221121222212211112121222111122112111111121211222212111111111111111111111", "positions_angstrom": [[6.71, 0.76, 15.406], [8.244, 7.063, 5.192], [1.873, 1.411, 7.012], [4.048, 4.715, 11.99], [1.033, 7.578, 13.074], [2.023, 6.185, 10.201], [1.326, 9.439, 7.281], [6.931, 5.802, 11.045], [0.247, 3.095, 9.345], [7.905, 9.722, 8.488], [7.495, 3.951, 13.998], [9.821, 8.393, 6.471], [9.364, 8.715, 11.724], [3.151, 5.959, 12.54], [4.308, 3.884, 6.401], [2.537, 0.679, 11.883], [6.589, 2.406, 11.929], [9.495, 9.501, 8.818], [7.973, 9.884, 5.277], [5.726, 4.216, 5.678], [7.394, 2.097, 5.545], [3.8, 10.243, 7.506], [9.138, 2.508, 12.611], [7.485, 3.846, 7.594], [7.337, 5.734, 9.441], [7.238, 3.66, 5.981], [0.405, 1.994, 6.761], [0.386, 2.547, 10.841], [7.999, 4.728, 11.648], [1.698, 5.361, 7.748], [5.397, 10.455, 14.929], [2.68, 9.256, 8.129], [3.67, 3.979, 10.601], [3.323, 9.994, 11.129], [0.296, 4.63, 12.536], [7.784, 0.582, 7.607], [1.443, 4.853, 6.217], [3.001, 4.612, 5.706], [1.786, 3.384, 8.95], [8.394, 4.509, 5.203], [8.338, 4.94, 8.452], [3.43, 1.327, 7.401], [1.965, 6.646, 8.687], [0.536, 7.417, 8.744], [7.741, 8.906, 11.424], [4.382, 4.26, 8.005], [9.639, 4.36, 9.363], [0.031, 8.687, 7.873], [7.431, 8.528, 7.449], [2.532, 9.615, 9.723], [4.843, 10.434, 10.877], [7.168, 9.927, 12.507], [0.649, 3.451, 6.124], [0.347, 5.81, 5.414], [7.302, 9.534, 9.957], [4.195, 2.248, 6.314], [9.213, 5.822, 5.729], [9.158, 5.789, 7.356], [7.75, 3.329, 12.528], [9.852, 1.128, 5.881], [2.454, 5.534, 19.336], [0.165, 3.026, 12.394], [8.248, 0.815, 6.053], [3.086, 7.684, 8.068], [8.273, 8.459, 6.034], [10.147, 2.132, 8.156], [2.704, 7.452, 13.004], [3.41, 3.458, 9.132], [3.798, 1.894, 8.873], [8.454, 4.043, 15.308], [3.288, 8.626, 12.085], [7.251, 7.332, 11.462], [9.142, 1.021, 21.532], [5.218, 9.858, 22.232], [7.39, 1.266, 18.568], [3.944, 2.715, 23.43], [5.417, 6.178, 21.92], [1.498, 8.325, 19.728], [9.457, 7.937, 21.177], [0.781, 4.263, 18.964], [7.683, 6.325, 18.071], [5.972, 9.357, 20.229], [9.261, 3.688, 18.479], [2.838, 7.741, 23.176], [3.734, 10.432, 18.91], [1.05, 4.391, 21.737], [5.311, 2.645, 21.89], [7.771, 0.978, 23.068], [0.38, 6.387, 21.72], [10.174, 5.701, 19.841], [2.438, 2.264, 15.761], [5.54, 0.702, 19.352], [2.597, 4.394, 23.039], [3.398, 9.696, 23.625], [8.83, 3.808, 21.213], [7.266, 6.722, 20.783], [10.479, 2.589, 21.997], [3.206, 0.98, 17.358], [6.017, 8.126, 22.722], [6.866, 5.966, 23.417], [3.804, 4.298, 21.394], [6.332, 4.364, 21.513], [2.726, 2.992, 18.392], [8.732, 9.499, 23.03], [1.143, 8.336, 22.267], [0.716, 9.024, 18.038], [9.691, 1.252, 17.019], [4.444, 7.976, 15.995], [6.489, 7.8, 19.046], [7.992, 7.6, 22.591], [5.011, 2.514, 19.911], [9.14, 2.648, 23.549], [1.208, 2.324, 13.452], [1.466, 2.724, 23.602], [1.568, 6.149, 23.481], [1.122, 0.732, 22.061], [3.064, 7.45, 14.612], [9.379, 1.556, 18.864], [9.737, 3.1, 15.216], [5.109, 1.682, 17.472], [10.229, 9.828, 21.468], [3.871, 7.768, 21.518], [4.134, 10.156, 15.998], [0.432, 1.465, 15.418], [6.155, 0.035, 23.808], [4.262, 4.29, 19.296], [1.439, 0.072, 16.95], [0.437, 2.475, 19.913], [4.933, 6.266, 19.785], [3.167, 7.412, 19.216], [8.042, 7.501, 16.252], [5.756, 8.87, 14.768], [7.904, 4.292, 22.915], [0.101, 10.424, 14.303], [6.435, 0.917, 21.503], [9.979, 7.816, 17.093], [8.868, 5.555, 15.709], [6.665, 2.73, 23.398], [9.296, 6.024, 22.927], [3.821, 0.919, 21.554], [4.022, 6.006, 23.439], [8.129, 4.941, 19.586], [2.697, 1.114, 23.2], [6.316, 4.318, 18.756], [3.061, 1.926, 13.072], [0.66, 6.545, 15.515], [7.274, 3.587, 16.422], [10.11, 10.194, 19.414], [4.754, 7.976, 18.006], [9.144, 7.902, 14.597], [2.32, 7.786, 17.283], [6.837, 1.823, 16.845], [3.925, 3.532, 13.094], [2.755, 3.845, 16.673], [7.293, 8.821, 17.547], [4.733, 0.773, 13.65], [4.27, 4.791, 17.122], [6.074, 6.585, 15.986], [10.024, 8.986, 13.434], [6.187, 5.053, 17.044], [5.93, 0.716, 12.094], [1.162, 4.722, 16.955], [10.471, 6.355, 11.182], [5.497, 5.382, 11.615]]}, "structure_after_r2SCAN": {"cell_angstrom": [10.5, 10.5, 29.0], "elements": "O O O Si O O O Si Si Si O O O O Si O O O O O O O O O O Si Si O O O Si Si O Si O O Si O O O Si Si Si O Si O O Si O O O O O O O O Si O Si O O Si Si O Si O Si Si O Si O O O Hf O O Hf O O Hf O O O Hf O O Hf Hf Hf O O Hf Hf O O O Hf Hf O O O O O O O Hf O Hf Hf Hf O O O O O O O Hf O O Hf O O Hf O Hf O O O Hf Hf O Hf O O O O O O O O Hf Hf O Ga Pr O O O O O Ga O Ga O O O O Ga Ga Ga O Pr O", "tags": "10011101101011011000001010011010111000100000101001110010001011000011011122122111111212222111221121222212211112121222111122112111111121211222212111111111111111111111", "positions_angstrom": [[6.895, 0.392, 15.317], [8.244, 7.063, 5.192], [1.873, 1.411, 7.012], [4.044, 4.593, 11.995], [1.029, 7.451, 12.964], [2.012, 6.15, 10.189], [1.326, 9.439, 7.281], [6.878, 5.782, 11.02], [0.269, 3.103, 9.325], [7.905, 9.722, 8.488], [7.472, 3.854, 13.889], [9.821, 8.393, 6.471], [9.288, 8.484, 11.615], [3.153, 5.855, 12.488], [4.308, 3.884, 6.401], [2.603, 0.59, 12.036], [6.565, 2.392, 11.767], [9.495, 9.501, 8.818], [7.973, 9.884, 5.277], [5.726, 4.216, 5.678], [7.394, 2.097, 5.545], [3.8, 10.243, 7.506], [9.099, 2.463, 12.427], [7.485, 3.846, 7.594], [7.344, 5.759, 9.425], [7.238, 3.66, 5.981], [0.405, 1.994, 6.761], [0.475, 2.636, 10.834], [8.001, 4.744, 11.596], [1.698, 5.361, 7.748], [5.563, 10.173, 14.767], [2.68, 9.256, 8.129], [3.626, 3.901, 10.608], [3.326, 9.96, 11.144], [0.231, 4.598, 12.672], [7.784, 0.582, 7.607], [1.443, 4.853, 6.217], [3.001, 4.612, 5.706], [1.792, 3.38, 8.879], [8.394, 4.509, 5.203], [8.338, 4.94, 8.452], [3.43, 1.327, 7.401], [1.965, 6.646, 8.687], [0.536, 7.417, 8.744], [7.679, 8.832, 11.376], [4.382, 4.26, 8.005], [9.644, 4.363, 9.359], [0.031, 8.687, 7.873], [7.431, 8.528, 7.449], [2.516, 9.641, 9.724], [4.839, 10.387, 10.835], [7.217, 9.916, 12.449], [0.649, 3.451, 6.124], [0.347, 5.81, 5.414], [7.271, 9.498, 9.929], [4.195, 2.248, 6.314], [9.213, 5.822, 5.729], [9.158, 5.789, 7.356], [7.724, 3.296, 12.398], [9.852, 1.128, 5.881], [2.408, 5.183, 19.094], [0.132, 3.006, 12.395], [8.248, 0.815, 6.053], [3.086, 7.684, 8.068], [8.273, 8.459, 6.034], [10.147, 2.132, 8.156], [2.699, 7.351, 12.905], [3.406, 3.447, 9.118], [3.798, 1.894, 8.873], [8.441, 3.805, 15.193], [3.295, 8.533, 12.012], [7.036, 7.325, 11.443], [9.086, 0.716, 21.342], [5.163, 9.552, 22.042], [7.387, 0.989, 18.453], [3.889, 2.41, 23.24], [5.362, 5.873, 21.73], [1.481, 8.068, 19.541], [9.406, 7.633, 20.98], [0.734, 3.95, 18.702], [7.761, 6.13, 17.965], [5.928, 9.05, 20.037], [9.224, 3.397, 18.272], [2.782, 7.435, 22.986], [3.73, 10.159, 18.679], [0.994, 4.086, 21.547], [5.256, 2.34, 21.7], [7.716, 0.673, 22.878], [0.325, 6.082, 21.53], [10.167, 5.388, 19.629], [2.626, 1.942, 15.364], [5.532, 0.406, 19.169], [2.542, 4.089, 22.849], [3.343, 9.39, 23.435], [8.788, 3.516, 21.02], [7.201, 6.414, 20.602], [10.424, 2.284, 21.807], [3.274, 0.684, 17.117], [5.962, 7.821, 22.532], [6.811, 5.66, 23.227], [3.749, 3.993, 21.204], [6.277, 4.058, 21.323], [2.707, 2.638, 18.074], [8.676, 9.194, 22.84], [1.088, 8.03, 22.077], [0.72, 8.796, 17.846], [9.688, 0.94, 16.88], [4.546, 7.727, 15.794], [6.414, 7.479, 18.862], [7.937, 7.294, 22.401], [4.976, 2.22, 19.709], [9.085, 2.343, 23.359], [1.114, 2.216, 13.415], [1.411, 2.419, 23.412], [1.513, 5.844, 23.291], [1.066, 0.427, 21.871], [3.05, 7.332, 14.511], [9.369, 1.26, 18.713], [9.633, 2.767, 15.085], [5.163, 1.407, 17.276], [10.174, 9.523, 21.278], [3.816, 7.463, 21.328], [4.278, 9.854, 15.825], [0.399, 1.198, 15.249], [6.1, -0.27, 23.618], [4.233, 3.987, 19.095], [1.47, -0.157, 16.71], [0.432, 2.197, 19.714], [4.863, 5.966, 19.596], [3.082, 7.079, 18.992], [8.049, 7.233, 16.123], [5.868, 8.577, 14.55], [7.848, 3.986, 22.725], [0.011, 10.219, 14.129], [6.38, 0.612, 21.313], [9.953, 7.631, 16.916], [8.913, 5.282, 15.64], [6.61, 2.425, 23.208], [9.241, 5.719, 22.737], [3.766, 0.614, 21.364], [3.967, 5.701, 23.249], [8.118, 4.68, 19.377], [2.642, 0.809, 23.01], [6.273, 4.111, 18.54], [3.048, 1.826, 13.302], [0.657, 6.316, 15.347], [7.244, 3.295, 16.252], [10.094, 9.91, 19.239], [4.677, 7.651, 17.807], [9.152, 7.59, 14.435], [2.201, 7.473, 17.111], [6.915, 1.514, 16.699], [3.914, 3.444, 13.124], [2.76, 3.523, 16.386], [7.134, 8.539, 17.333], [4.893, 0.647, 13.622], [4.224, 4.494, 16.893], [6.105, 6.267, 15.826], [9.973, 8.748, 13.316], [6.088, 4.697, 16.782], [5.945, 0.692, 12.017], [1.157, 4.378, 16.657], [10.437, 6.232, 11.142], [5.491, 5.244, 11.59]]}, "notes_on_the_results": {"known_limit": "Where our DFT code holds a lanthanide's 4f shell in the core, it uses pslibrary's PAW files with an added f projector. That projector was set by agreement with VASP, so a repeat in VASP isn't wholly independent. "}, "run_times": ["melt and quench of 2 cells with the learned potential PET-MAD, 64 runs (164 atoms): 2,189 to 5,315 s each on 4 vCPUs (AMD EPYC, Intel Xeon).", "r²SCAN relaxation in our DFT code, 127 runs (164 atoms): 112 to 1,288 s each on 16 vCPUs (AMD EPYC, Intel Xeon).", "HSE06 single point in our DFT code, 4 runs (164 atoms): 423 to 804 s each on 16 vCPUs (AMD EPYC, Intel Xeon).", "r²SCAN relaxation in our DFT code (164 atoms): 599 s on 16 vCPUs (AMD EPYC)."]}